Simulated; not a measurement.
{"formula": "SrLaAuTe3", "space_group": "Cmcm", "property": "Bader charges", "method": {"name": "r²SCAN+rVV10, with Bader's analysis of the density", "program": "our DFT code", "known_error": "In our tests on over 100 crystals, our DFT code's and VASP's mean charges of an element differed by 0.01 e in the median, and by about 0.3 e at most, in perchlorates, where our DFT code's match a calculation with all the electrons."}, "notes": ["Sites are numbered by element in the order of the structure's list, and are given only where an element's atoms differ by 0.05 e or more.", "A Bader charge is not an oxidation state: in a salt it's usually smaller, and in an alloy it also counts how the atoms share the space.", "Our own script averages the atoms' charges, and gives any maximum of the density on a bond between two like atoms of a non-metal or metalloid to those atoms.", "The values leave out spin–orbit coupling.", "The remaining notes are on the crystal's structure and ground state.", "Without spin–orbit coupling, a narrow gap in r²SCAN+rVV10 of a compound of Sb, Te, Hg or Tl can be too wide as well as too narrow.", "With spin–orbit coupling a gap in r²SCAN+rVV10 is usually too narrow, so it needn't be nearer the real one than the gap without."], "structure": {"cell": {"a": 4.455, "b": 14.752, "c": 11.721}, "sites": [["Sr", "4c", 0, 0.2403, 0.25], ["La", "4a", 0, 0, 0], ["Au", "4c", 0, 0.5307, 0.25], ["Te", "4c", 0, 0.9113, 0.25], ["Te", "8f", 0, 0.3514, 0.5661]], "relaxed_in": "r²SCAN+rVV10", "starting_structure": "a calculated one from the Alexandria database"}, "values": {"mean_charges_e": {"Sr": 1.5, "La": 1.73, "Au": -0.45, "Te": -0.93}, "charges_of_unlike_sites_e": {"Te1": -0.85, "Te2": -0.96}, "mean_basin_volumes_Å3": {"Sr": 20.8, "La": 22.6, "Au": 26.8, "Te": 40.8}}, "ground_state": {"method": "r²SCAN+rVV10", "program": "our DFT code", "energy_above_hull_meV_per_atom": 45, "magnetic_order": "none"}, "run_times": {"this_property": ["Our DFT code, r²SCAN+rVV10 single point with Bader charges (12 atoms, 120 k-points): 41 s on 4 vCPUs (AMD EPYC)."]}}